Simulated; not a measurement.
{"formula": "CdTe0.743Se0.257", "space_group": "F-43m", "property": "random alloy", "of": {"alloy": "CdTe1-xSex", "x": 0.257}, "method": {"name": "r²SCAN+rVV10 on a special quasirandom cell of 70 atoms, at 0 K and without the entropy of mixing; the gap is HSE06's without spin–orbit coupling, self-consistent on one k-point, plus what a dense mesh adds in the end members, and with degenerate band edges averaged", "program": "The DFT code, and icet 4.0 for the arrangement", "known_error": "In our tests on 14 alloys of tetrahedral semiconductors, the gap (with spin–orbit coupling, where that was calculated) was on average 0.2 eV narrower than the measured one (mostly at low temperature); outside the nitrides the bowing was on average 0.1 eV off, and usually too small; and six alloys' interaction parameters lay on average 0.03 eV from those fitted to phase diagrams, usually above."}, "notes": ["The distances are means over each shared site's 4 nearest atoms.", "The formation energy is relative to hcp Cd, trigonal Se and trigonal Te.", "Our list of phases has no other structure of this formula, so none was compared."], "values": {"band_gap_eV": 1.46, "band_gap_with_spin_orbit_eV": 1.23, "gap_type": "direct", "valence_top_at": "Γ", "conduction_bottom_at": "Γ", "bowing_at_this_x_eV": 0.5, "end_members_gaps_in_this_structure_eV": {"CdTe": 1.57, "CdSe": 1.52}, "mixing_energy_meV_per_atom": 7.5, "interaction_parameter_eV_per_shared_site": 0.079, "formation_energy_eV_per_atom": -0.563, "density_g_per_cm3": 5.74, "volume_Å3_per_atom": 32.89, "volume_above_vegards_law_percent": -0.2, "mean_nearest_neighbour_distances_Å": {"Cd–Te": 2.82, "Cd–Se": 2.67}}, "structure": {"cell": {"a": 6.408}, "sites": [["Cd", "4a", 0, 0, 0], [{"Te": 0.743, "Se": 0.257}, "4c", 0.25, 0.25, 0.25]], "relaxed_in": "r²SCAN+rVV10", "starting_structure": "one between the relaxed CdTe and CdSe, both begun in the structure of CdTe, which is a measured one from the Crystallography Open Database"}, "ground_state": {"method": "r²SCAN+rVV10", "program": "dft", "energy_above_hull_meV_per_atom": 8}, "notes_on_the_results": {"notes": ["The gap with spin–orbit coupling is HSE06's, less the 0.23 eV that the coupling takes from r²SCAN+rVV10's gap in this cell.", "The structure is the supercell's average, in CdTe's symmetry, and the atoms lie up to 0.25 Å from its sites. A learned potential took the relaxation's first steps, and DFT finished it."]}, "run_times": {"this_property": ["r²SCAN+rVV10 single point, 7 runs (2 atoms): from 3 s (8×8×8 k-mesh) to 13 s (5×5×5 k-mesh) on 4 vCPUs, summing to 53 s.", "r²SCAN+rVV10 relaxation, 2 runs (2 atoms): 12 s (5×5×5 k-mesh, 5 steps) and 19 s (7×7×7 k-mesh, 4 steps) on 4 vCPUs (Intel Xeon).", "r²SCAN+rVV10 relaxation (70 atoms, 2×2×2 k-mesh, 4 steps): 11 min on 16 vCPUs (AMD EPYC).", "r²SCAN+rVV10 single point with band energies, 6 runs (2 atoms): from 2 s (5×5×5 k-mesh, bands at 2 k-points) to 4 s (35 k-points, bands at 2 k-points) on 4 vCPUs, summing to 19 s.", "r²SCAN+rVV10 single point with band energies (70 atoms, 1 k-point, bands at 1 k-point): 70 s on 16 vCPUs (AMD EPYC).", "r²SCAN+rVV10+SOC single point with band energies, 4 runs (2 atoms): from 7 s (35 k-points, bands at 2 k-points) to 15 s (5×5×5 k-mesh, bands at 6 k-points) on 4 vCPUs, summing to 44 s.", "r²SCAN+rVV10+SOC single point with band energies (70 atoms, 1 k-point, bands at 1 k-point): 41 min on 16 vCPUs (AMD EPYC).", "The learned potential PET-MAD, relaxations of the shaken end members, with the choice of their supercell (70 atoms): 28 s on 4 vCPUs (Intel Xeon).", "HSE06 single point with band energies, 4 runs (2 atoms, bands at 2 k-points): from 7 s (6×6×6 k-mesh) to 18 s (35 k-points) on 16 vCPUs (AMD EPYC), summing to 41 s.", "icet and the learned potential PET-MAD, search for a special quasirandom structure, and its relaxation to start DFT from (70 atoms): 24 s on 4 vCPUs (Intel Xeon).", "HSE06 single point with unfolded bands (70 atoms, 1 k-point, bands at 1 k-point): 8.0 min on 32 vCPUs (AMD EPYC).", "Together these used 19 vCPU-hours.", "Of these, the runs added for a random alloy's supercell used 19 vCPU-hours.", "Its runs, timed or not, include those on its pure end members."]}}